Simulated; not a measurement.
{"formula": "EuSi(PO4)2", "space_group": "C2/m", "property": "orbital make-up of the electronic states", "method": {"name": "r²SCAN, with Löwdin's projections of the states", "program": "our DFT code", "known_error": "In our tests on 61 crystals, our DFT code and VASP agreed within 0.05 eV on a centre and 1 point on a share nine times in ten, but another choice of orbitals often changes a share by 10 to 60% of itself, and typically moves a centre by 0.1 eV, or by 0.3 for an early metal's d and 0.7 for a metal's p."}, "notes": ["Our DFT code projects the states on free atoms' orbitals, made orthogonal by Löwdin's method, and our own script averages over energy, so counts and shares are approximate.", "A shell's centre is the mean energy of the middle 80% of its filled states, over all its element's atoms, and its marks are the means around their 10% and 90% points. Its count includes its share of the bonds, so a formally empty shell has one too.", "Energies are from the valence-band top, and states are counted down to −12 eV. A shell may have gaps between its marks, so its centre is a mean and needn't be a level. Weight in a distant band can pull a mark far out, and the centre too.", "The shares of the highest filled and the lowest empty state are means over any states that are degenerate with them. Those within 0.3 eV can differ, since a flatter band nearby can outweigh that state.", "The d shell of Eu is wide enough to take in part of the neighbours' states, so its weight in the filled states can be too high.", "These states are calculated without spin–orbit coupling, which would split Eu 4f.", "The remaining notes are on the crystal's structure and ground state.", "r²SCAN can make the volume of a compound of divalent Eu 5% too small.", "r²SCAN puts europium's filled 4f states too high, so the real gap may be much wider than r²SCAN's.", "r²SCAN can choose the wrong magnetic order, or give one to a crystal that really has none."], "caution": "Some of these results are doubtful; see the notes after them.", "structure": {"cell": {"a": 7.776, "b": 4.972, "c": 7.269, "beta": 94.3}, "sites": [["Eu", "2a", 0, 0, 0], ["Si", "2c", 0, 0, 0.5], ["P", "4i", 0.3655, 0, 0.7017], ["O", "4i", 0.2199, 0, 0.5504], ["O", "4i", 0.314, 0, 0.8977], ["O", "8j", 0.0212, 0.2471, 0.324]], "relaxed_in": "r²SCAN", "starting_structure": "a calculated one from the Open Quantum Materials Database"}, "values": {"filled_shells": {"Eu 5d": {"electrons_per_atom": 0.6, "centre_eV": -7.47, "lower_mark_eV": -9.9, "upper_mark_eV": -5.7}, "Eu 4f": {"electrons_per_atom": 7.0, "centre_eV": -0.09, "lower_mark_eV": -0.1, "upper_mark_eV": 0.0}, "Si 3p": {"electrons_per_atom": 0.5, "centre_eV": -10.69, "lower_mark_eV": -11.9, "upper_mark_eV": -7.3}, "P 3p": {"electrons_per_atom": 0.9, "centre_eV": -9.79, "lower_mark_eV": -11.6, "upper_mark_eV": -7.1}, "O 2p": {"electrons_per_atom": 4.5, "centre_eV": -7.35, "lower_mark_eV": -10.5, "upper_mark_eV": -5.4}}, "shares_within_0.3_eV_of_the_valence_band_top_percent": {"Eu 4f": 99}, "shares_within_0.3_eV_of_the_conduction_band_bottom_percent": {"Eu 5d": 13, "O 2p": 3, "P 3p": 1, "the rest": 83}, "shares_of_the_highest_filled_state_percent": {"Eu 4f": 98, "O 2p": 1}, "shares_of_the_lowest_empty_state_percent": {"Eu 5d": 10, "O 2p": 2, "the rest": 88}, "other_spins_edge_below_the_valence_band_top_eV": 4.72, "other_spins_edge_above_the_conduction_band_bottom_eV": 0.27, "top_and_bottom_have_opposite_spins": false}, "ground_state": {"method": "r²SCAN", "program": "our DFT code", "energy_above_hull_meV_per_atom": 32, "magnetic_order": "ferromagnetic", "kind_of_order_is_decided_in_this_method": false}, "notes_on_the_results": {"notes": ["What a shell has below the lowest energy that is counted, as in the 2s bands of N, O and F, is left out, so its count can be short. That limit may run through a band here, so the marks and centres of Si 3p, P 3p and O 2p may depend on it.", "The rest of the states lies in shells that aren't named, such as most elements' outer s, or in no orbital, as between the atoms. At the conduction-band bottom it is so large that the named shells are a poor description. Most metals' empty p shells aren't projected on, so their neighbours' counts and shares take in part of that weight.", "The remaining notes are on the crystal's structure and ground state.", "Going by its formulas, the lowest mixture of competing phases holds more trivalent Eu than the crystal does. r²SCAN binds that ion too weakly, and so puts the crystal too low against that mixture.", "The magnetic order is undecided, since the lowest states are too close to rank with confidence.", "The gap depends on the order: in r²SCAN and on the same k-points, another state, with opposed spins and no net moment, has a gap that is 0.11 eV wider."]}, "run_times": {"this_property": ["Our DFT code, r²SCAN single point with density of states (12 atoms, 144 k-points, 1,352-point k-mesh for the density of states, spin-polarised): 66 s on 16 vCPUs (Intel Xeon)."]}}